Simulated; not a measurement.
{"material": "amorphous SiO₂/largely crystalline HfO₂ with an oxide layer of Ac, at 3.6×10¹⁴ cations/cm²", "family": "thinner and thicker dipole layers between amorphous silica and largely crystalline hafnia", "design": {"dopant": "Ac", "codopant": null, "share": 50, "cations": 4}, "added_cations_1e14_per_cm2": {"Ac": 3.63}, "method": "Learned potentials made this structure. NEP89 quenched the two films, and PET-MAD relaxed them, and then, with every mass set to 25 u, melted the middle of the stack at 5000 K, held it at 3200 K for 4.5 ps, cooled it to 1400 K in 9 ps and then to 100 K, and relaxed it. r²SCAN at 500 eV (PAW, Γ point, dipole correction) then relaxed it for up to 12 steps, towards 0.12 eV/Å. Atoms tagged 0 stayed where the potentials put them, and those tagged 2 moved as one body. The undoped stacks' and crystalline oxides' values were calculated beforehand in the DFT code, with the same PAW files. A threshold shift is the vacuum step of a blank, which is the same stack with a layer of HfO₂, less this stack's. The blank's layer has as many cations as this one. What HSE06 adds to the blank is taken from a blank with eight. No cell was tested for whether bonds still join the silica to the hafnia.", "check_against_measurements": "At this dose the method failed its check. With La, Al and Y, mean shifts from the blank were 0.165 V off, where predicting no shift gives 0.166, though the three came out in the measured order. From the stack with no layer, which wasn't the check's zero, they were 0.05 V off. The measured values were interpolated or scaled from other doses, and the other elements and quantities are unchecked at this one. No measured shift was compared for Ac.", "limits": "There is no silicon channel, gate metal or fixed charge, and the layer was put at the interface by hand. The potentials have no explicit long-range electrostatics. PET-MAD's energies favour large dipoles more than r²SCAN's do, so it probably exaggerates differences between layers. The slab's free faces can set its gap. The melt's height is fixed by an assumed volume for each oxide, which the added thickness mostly repeats.", "note": "This is one small glass. Its step scatters from glass to glass by 0.6 to 1.2 V, depending on the layer, so only the mean of many is a prediction. A state's shares are as the DFT code divides it among the atoms, and another division would give other shares.", "zero_of_the_shifts": "The blank only adds HfO₂ to HfO₂, which should shift nothing, yet its vacuum step lies 0.21 ± 0.05 V from that of the stack with no layer, for an unknown cause. So the zero of these shifts is unsure by about that much, and those from the blank were mostly more negative than the measured ones.", "threshold_shift_of_all_cells_V": {"mean": -0.321, "standard_error": 0.074, "cells": 128, "mean_from_the_stack_with_no_layer": -0.108}, "r2SCAN": {"vacuum_step_hafnia_less_silica_eV": -1.886, "slab_gap_eV": 4.011, "highest_filled_state_shares": {"O": 0.92, "Si": 0.03, "Hf": 0.0, "Ac": 0.05}, "lowest_empty_state_shares": {"O": 0.4, "Si": 0.0, "Hf": 0.59, "Ac": 0.0}, "threshold_shift_V": 0.001, "largest_force_left_eV_per_angstrom": 0.113, "dopants": {"Ac": {"effective_coordination_number": 5.56, "oxygen_bond_angstrom": 2.534, "share_of_its_oxygens_on_Si": 0.62, "share_of_its_oxygens_on_Hf": 0.57}}, "Si_O_Si_bridges": 42, "oxygens_on_one_Si": 12, "O_O_bonds": 0}, "structure_from_the_learned_potentials": {"cell_angstrom": [10.5, 10.5, 29.0], "elements": "O O Si O Si Si Si O O O O Si O O O O O O O Si O Si O Si O Si Si O O Si O Si O O O O O Si O O Si O Si Si O O Si O O O O Si Si O O O Si O Si O O O O O O O O Si O Si Si O Hf O O Hf O Hf O O Hf O Hf O O O O O Hf Hf O O Hf O O O O Hf O O Hf O O O O O O O Hf Hf O O O O Hf O Hf O Hf Hf O O Hf Hf Hf O O Hf O O Hf O Hf O O O O Hf O Hf O O O O Ac O Ac Ac O Ac O O O O", "tags": "0111000110110110100101010110110110111100010001011111101100011000100111012211111112222121122112112121121111221221212222211222112122222111221121211111111111", "positions_angstrom": [[1.367, 3.552, 9.241], [9.92, 4.347, 10.934], [6.827, 4.942, 9.745], [7.575, 1.826, 15.333], [2.68, 0.043, 7.446], [1.785, 3.06, 7.745], [7.221, 2.867, 6.13], [8.347, 10.148, 16.466], [9.007, 9.678, 11.241], [1.906, 1.447, 7.678], [6.329, 9.236, 11.608], [4.854, 8.676, 12.182], [5.672, 4.278, 8.833], [2.688, 4.933, 14.279], [4.279, 9.595, 13.346], [3.459, 10.0, 8.792], [4.396, 4.964, 16.358], [0.466, 3.497, 6.82], [2.461, 7.602, 8.772], [2.816, 4.956, 15.904], [6.526, 1.433, 5.729], [9.979, 7.206, 12.981], [8.234, 2.994, 7.482], [7.494, 10.034, 10.787], [9.153, 5.465, 6.752], [5.447, 5.664, 12.282], [7.246, 2.542, 11.692], [6.089, 9.77, 6.963], [7.536, 1.128, 11.039], [7.093, 0.665, 16.315], [8.081, 5.749, 9.071], [0.078, 9.338, 11.083], [0.763, 2.284, 11.413], [5.876, 3.805, 6.343], [4.306, 2.698, 14.399], [8.98, 5.945, 12.7], [6.087, 5.916, 10.8], [0.911, 3.744, 10.754], [10.291, 7.312, 8.065], [7.688, 7.738, 7.54], [4.943, 3.433, 7.654], [8.358, 3.14, 12.806], [8.811, 6.591, 7.873], [9.366, 3.856, 6.6], [3.839, 0.305, 6.298], [3.821, 8.565, 10.915], [5.399, 0.698, 6.695], [1.804, 4.748, 11.721], [0.877, 6.567, 13.655], [6.486, 5.215, 13.39], [3.163, 1.83, 12.224], [1.459, 5.098, 13.27], [9.353, 4.392, 12.455], [5.242, 8.067, 8.753], [7.366, 3.673, 10.577], [1.25, 1.426, 13.98], [3.756, 8.474, 9.324], [8.5, 3.417, 5.21], [6.584, 8.789, 8.13], [5.835, 2.321, 12.426], [0.118, 7.816, 11.634], [1.533, 9.385, 7.15], [3.312, 3.668, 7.443], [7.314, 9.8, 9.179], [6.981, 1.246, 17.925], [0.505, 9.265, 9.542], [5.182, 1.82, 7.885], [1.567, 1.312, 12.402], [0.113, 4.132, 13.553], [4.338, 2.865, 12.787], [1.046, 8.33, 8.328], [1.127, 10.314, 11.888], [8.471, 9.554, 22.255], [4.973, 0.489, 23.782], [6.744, 6.384, 18.006], [1.554, 0.023, 18.302], [3.337, 9.187, 18.104], [5.08, 5.143, 18.376], [8.553, 9.151, 20.147], [4.917, 9.279, 20.146], [10.239, 2.54, 19.708], [10.218, 5.422, 21.974], [1.466, 4.303, 22.259], [3.221, 0.166, 21.971], [3.219, 5.413, 21.964], [1.507, 9.289, 20.079], [10.221, 0.171, 21.963], [6.629, 3.851, 18.028], [1.284, 5.071, 18.267], [6.721, 6.889, 23.356], [1.469, 0.488, 23.784], [2.122, 6.26, 16.637], [4.995, 10.464, 18.403], [1.466, 2.93, 23.733], [3.207, 4.293, 18.515], [10.18, 3.794, 18.117], [4.966, 2.931, 23.737], [8.44, 5.167, 18.169], [3.218, 2.887, 21.777], [10.262, 9.083, 18.195], [6.807, 2.605, 19.663], [8.468, 5.742, 23.79], [1.477, 10.118, 16.306], [1.315, 4.025, 20.112], [1.605, 6.736, 19.511], [8.497, 1.407, 19.938], [10.219, 8.145, 21.776], [6.72, 8.143, 21.772], [6.74, 7.764, 19.644], [10.22, 6.892, 23.361], [4.97, 5.74, 23.778], [4.799, 6.76, 19.566], [10.221, 2.895, 21.776], [8.425, 3.986, 20.003], [3.221, 6.886, 23.352], [3.22, 8.139, 21.768], [10.221, 1.638, 23.357], [6.722, 0.17, 21.965], [6.721, 1.636, 23.361], [3.244, 2.628, 19.656], [5.04, 1.494, 19.746], [8.471, 0.488, 23.783], [1.47, 9.553, 22.254], [3.22, 1.636, 23.361], [10.215, 7.728, 19.689], [5.118, 4.004, 20.117], [8.469, 8.183, 23.729], [3.196, 8.011, 19.727], [4.969, 8.181, 23.726], [8.472, 2.93, 23.731], [4.969, 4.298, 22.258], [6.721, 5.418, 21.967], [8.47, 4.305, 22.261], [1.531, 1.509, 19.817], [10.256, 1.168, 18.03], [8.486, 6.67, 19.801], [1.472, 8.182, 23.727], [4.971, 9.552, 22.255], [3.265, 1.243, 17.971], [8.598, 10.383, 18.52], [1.472, 5.741, 23.785], [1.748, 3.812, 16.424], [6.715, 2.891, 21.78], [10.135, 6.402, 17.92], [0.28, 8.042, 15.989], [4.871, 7.121, 12.701], [10.166, 2.59, 15.742], [6.447, 3.96, 15.244], [8.607, 4.585, 16.216], [3.419, 0.475, 14.989], [4.362, 4.39, 12.187], [6.728, 9.257, 18.368], [5.54, 0.143, 16.27], [9.463, 8.204, 14.088]]}, "structure_after_r2SCAN": {"cell_angstrom": [10.5, 10.5, 29.0], "elements": "O O Si O Si Si Si O O O O Si O O O O O O O Si O Si O Si O Si Si O O Si O Si O O O O O Si O O Si O Si Si O O Si O O O O Si Si O O O Si O Si O O O O O O O O Si O Si Si O Hf O O Hf O Hf O O Hf O Hf O O O O O Hf Hf O O Hf O O O O Hf O O Hf O O O O O O O Hf Hf O O O O Hf O Hf O Hf Hf O O Hf Hf Hf O O Hf O O Hf O Hf O O O O Hf O Hf O O O O Ac O Ac Ac O Ac O O O O", "tags": "0111000110110110100101010110110110111100010001011111101100011000100111012211111112222121122112112121121111221221212222211222112122222111221121211111111111", "positions_angstrom": [[1.367, 3.552, 9.241], [9.983, 4.124, 11.003], [6.889, 4.846, 9.745], [7.705, 1.303, 15.449], [2.68, 0.043, 7.446], [1.785, 3.06, 7.745], [7.221, 2.867, 6.13], [8.591, 9.602, 16.516], [9.032, 9.366, 11.255], [1.906, 1.447, 7.678], [6.371, 9.138, 11.596], [4.908, 8.561, 12.165], [5.672, 4.278, 8.833], [2.762, 4.495, 14.362], [4.357, 9.477, 13.345], [3.459, 10.0, 8.792], [4.61, 4.35, 16.428], [0.466, 3.497, 6.82], [2.461, 7.602, 8.772], [3.027, 4.356, 15.964], [6.526, 1.433, 5.729], [10.216, 7.005, 12.972], [8.234, 2.994, 7.482], [7.571, 9.899, 10.798], [9.153, 5.465, 6.752], [5.535, 5.533, 12.373], [7.34, 2.415, 11.587], [6.089, 9.77, 6.963], [7.789, 0.975, 11.1], [7.297, 0.079, 16.39], [8.081, 5.749, 9.071], [0.132, 9.163, 11.1], [0.859, 2.027, 11.357], [5.876, 3.805, 6.343], [4.539, 2.411, 14.352], [9.145, 5.784, 12.754], [6.227, 5.737, 10.907], [0.966, 3.524, 10.78], [10.291, 7.312, 8.065], [7.688, 7.738, 7.54], [4.943, 3.433, 7.654], [8.332, 3.051, 12.799], [8.811, 6.591, 7.873], [9.366, 3.856, 6.6], [3.839, 0.305, 6.298], [3.848, 8.519, 10.914], [5.399, 0.698, 6.695], [1.906, 4.438, 11.773], [1.094, 6.274, 13.616], [6.548, 5.132, 13.524], [3.249, 1.69, 12.185], [1.572, 4.751, 13.325], [9.446, 4.219, 12.526], [5.242, 8.067, 8.753], [7.47, 3.49, 10.418], [1.417, 1.193, 13.978], [3.756, 8.474, 9.324], [8.5, 3.417, 5.21], [6.584, 8.789, 8.13], [5.893, 2.165, 12.215], [0.288, 7.623, 11.599], [1.533, 9.385, 7.15], [3.312, 3.668, 7.443], [7.314, 9.8, 9.179], [7.223, 0.53, 18.04], [0.505, 9.265, 9.542], [5.182, 1.82, 7.885], [1.693, 1.097, 12.388], [0.18, 3.859, 13.608], [4.445, 2.683, 12.754], [1.046, 8.33, 8.328], [1.178, 10.108, 11.926], [8.749, 8.713, 22.334], [5.251, -0.351, 23.861], [6.998, 5.635, 18.078], [1.816, -0.705, 18.39], [3.574, 8.463, 18.207], [5.332, 4.371, 18.432], [8.813, 8.381, 20.208], [5.21, 8.469, 20.216], [10.498, 1.781, 19.773], [10.497, 4.581, 22.052], [1.745, 3.462, 22.338], [3.499, -0.675, 22.049], [3.498, 4.573, 22.043], [1.763, 8.498, 20.176], [10.499, -0.67, 22.041], [6.893, 3.109, 18.106], [1.548, 4.33, 18.344], [6.999, 6.049, 23.434], [1.747, -0.353, 23.862], [2.361, 5.614, 16.787], [5.251, 9.704, 18.455], [1.745, 2.089, 23.812], [3.476, 3.505, 18.587], [10.439, 3.056, 18.192], [5.244, 2.091, 23.816], [8.701, 4.43, 18.266], [3.497, 2.047, 21.856], [10.535, 8.368, 18.271], [7.058, 1.842, 19.732], [8.746, 4.901, 23.868], [1.713, 9.566, 16.385], [1.59, 3.237, 20.19], [1.874, 5.958, 19.625], [8.752, 0.632, 20.032], [10.498, 7.304, 21.855], [6.998, 7.302, 21.851], [6.981, 7.007, 19.689], [10.499, 6.051, 23.44], [5.248, 4.9, 23.857], [5.038, 5.976, 19.614], [10.499, 2.054, 21.854], [8.702, 3.2, 20.1], [3.499, 6.046, 23.431], [3.498, 7.298, 21.847], [10.5, 0.797, 23.436], [7.0, -0.67, 22.044], [6.999, 0.795, 23.439], [3.522, 1.85, 19.724], [5.309, 0.692, 19.842], [8.75, -0.352, 23.862], [1.748, 8.712, 22.333], [3.499, 0.796, 23.44], [10.477, 6.973, 19.74], [5.376, 3.21, 20.198], [8.748, 7.343, 23.807], [3.45, 7.239, 19.795], [5.248, 7.341, 23.805], [8.75, 2.089, 23.81], [5.248, 3.458, 22.337], [6.999, 4.577, 22.046], [8.749, 3.464, 22.339], [1.802, 0.734, 19.911], [10.506, 0.445, 18.141], [8.733, 5.91, 19.885], [1.751, 7.341, 23.806], [5.25, 8.712, 22.333], [3.537, 0.533, 18.044], [8.85, 9.657, 18.583], [1.75, 4.9, 23.863], [2.011, 3.165, 16.474], [6.993, 2.051, 21.858], [10.403, 5.669, 18.038], [0.553, 7.455, 16.017], [4.921, 7.005, 12.673], [10.306, 1.928, 15.806], [6.711, 3.574, 15.184], [8.871, 3.955, 16.306], [3.596, 0.224, 15.123], [4.456, 4.257, 12.27], [6.995, 8.501, 18.407], [5.754, -0.48, 16.356], [9.788, 7.984, 14.128]]}, "run_times": ["melt and quench of 2 cells with the learned potential PET-MAD, 64 runs (154 atoms): 1,925 to 4,629 s each on 4 vCPUs (AMD EPYC, Intel Xeon).", "r²SCAN relaxation, 128 runs (154 atoms): 229 to 1,231 s each on 16 vCPUs (AMD EPYC, Intel Xeon).", "HSE06 single point, 4 runs (154 atoms): 626 to 1,275 s each on 16 vCPUs (AMD EPYC)."]}